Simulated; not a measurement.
{"compound": "Ga(C4H10O)Cl3", "formula": "C4H10Cl3GaO", "g_per_mol": 250.2, "ligands_with_charges_guessed_from_their_bond_lengths": {"C4H10O": "CCOCC, bound by 1 O in the start", "Cl": "[Cl-], bound by 1 Cl in the start"}, "crystal": "This packing is hypothetical. The start is the measured structure of Al(C4H10O)Cl3 (at 100 K, Hubener et al., 2003, doi:10.1107/S1600536803018403; COD 2202575), with its Al replaced by Ga. A real crystal of the compound, if there is one, may pack or join in another way, which would probably make it less volatile. As it's used here, it's in P2_1/c and is made of molecules, with 4 C4H10Cl3GaO in a primitive cell.", "method": "Plane-wave PAW DFT in VASP 6.6.1, at 520 eV, without spin–orbit coupling. rev-vdW-DF2 relaxed the crystal, with its cell and in its starting symmetry unless a mode at Γ proved clearly unstable, and the free molecule. r²SCAN-D4, r²SCAN+rVV10 and, in all but the dearest crystals, PBE0-D4 are single points on those structures. The compound is taken to stay this crystal and to evaporate whole: melting, other crystal forms, the loss of a ligand and decomposition weren't calculated, so a value doesn't show that it can be sublimed. Each molecule is in a cube that keeps it over 9 Å from its images, with a dipole correction. The crystal's k-mesh is 3×2×2 for its energies, in a primitive cell of 7.0×11.1×12.5 Å. PBE0's exact exchange is cut off at 7 Å in both phases. No larger or smaller molecule was tried in the vapour. Every method shares rev-vdW-DF2's harmonic vibrations. The crystal has no thermal expansion or disorder, which overstates the entropy of sublimation and the pressure. The gas is ideal, with one conformer and any mirror image. Above its melting point the real pressure is the liquid's, which is lower. The vibrations come from finite differences, of 0.015 Å in the gas and 0.015 Å in the crystal, in a cell of 152 atoms at one k-point, with Phonopy and no dipole–dipole correction. Imaginary modes count as real, and none as under 8 cm⁻¹. By our own approximation, each group that can turn has a weak further spring, so that its entropy tends to a free rotor's and doesn't grow without limit.", "known_errors": ["In a check against measurements, rev-vdW-DF2 met our marks for enthalpies and temperatures, but missed our mark for changes between like compounds. They're mostly halides, carbonyls, cyclopentadienyls and β-diketonates, with no amide or alkoxide. Some vibrations, single points and gases' shapes were redone after its first scores.", "On 69 measured crystals the enthalpy's mean error was 13% in rev-vdW-DF2, 13% in r²SCAN-D4, 19% in r²SCAN+rVV10 and 11% in PBE0-D4, with biases of +8%, +3%, +17% and +3%. Part of that is the measurements', as two of one compound differ by 13% on average, in the 39 that have several. In rev-vdW-DF2 the change between 92 like pairs was off by 14 kJ/mol (81% of its mean size), with the right sign in 40 of the 53 changes of 10 kJ/mol or more.", "On 29, the kelvins at which a measured pressure is reached were off by 8%, 12%, 8% and 12%, in that order of methods, and the pressures by a mean 1.0, 1.6, 1.0 and 1.7 powers of ten. For the 16 metal-organics, hypothetical packings included, log10 of the calculated pressure over the measured one averaged +1.2, +1.9, +0.1 and +2.4, and 9 M(acac)3's entropies of sublimation were 12 to 20% too high, which r²SCAN+rVV10's high enthalpies offset.", "Hypothetical packings were off by 24% in 25 enthalpies and 15% in 6 temperatures, in rev-vdW-DF2. The worst temperature, ZrBr4's, was off by -44%.", "A second DFT program, our DFT code, repeated 44 early crystals' static energies on the same structures. It differed by a mean 1.5% in r²SCAN+rVV10, but was always lower in rev-vdW-DF2: by 4 to 7% for compounds with carbon, and by up to 18% for halides.", "In small crystals, 680 eV (six tested) or finer grids (five) moved the static energies by 0.6% at most. Another 3 Å on the least vacuum and the mesh's least repeat (eleven) moved them by up to 0.3%, or 2% in SbI3. A larger cell for the vibrations moved six crystals' entropies by up to 1.6%, and their lowest optical modes by up to 7%, but in 39 whose first cell had forces of over 0.04 eV/Å it moved the entropy by up to 6%, and in 17 of those a low mode by 10 to 58%. ", "For a random 30 early molecules of over 35 atoms, a longer search of the gas's shapes, from another seed, gained at most 0.6 kJ/mol (0.3% of the static energy). "], "spin": {"net_unpaired_electrons": "0", "about": "No other spin of the crystal's own molecule was calculated."}, "sublimation": [{"change": "Ga(C4H10O)Cl3, crystal → Ga(C4H10O)Cl3, gas", "static_energy_kJ_per_mol": {"rev-vdW-DF2": 91.5, "r²SCAN-D4": 86.5, "r²SCAN+rVV10": 94.2, "PBE0-D4": 89.5, "range": "7.7 kJ/mol, 9% of their mean size"}, "enthalpy_at_298_K_kJ_per_mol": {"rev-vdW-DF2": 87.2, "r²SCAN-D4": 82.3, "r²SCAN+rVV10": 90.0, "PBE0-D4": 85.2, "range": "7.7 kJ/mol, 9% of their mean size"}, "entropy_at_298_K_and_1_bar_J_per_mol_K": 201, "zero_point_change_kJ_per_mol": -1.6}], "vapour_pressure_over_the_crystal": {"°C": [25, 75, 125], "log10_Pa": {"r²SCAN-D4": [1.1, 3.2, 4.7], "r²SCAN+rVV10": [-0.3, 2.0, 3.7], "PBE0-D4": [0.6, 2.7, 4.3]}, "K_at_which_it_is_133_Pa_(1_Torr)": {"rev-vdW-DF2": 341, "r²SCAN-D4": 321, "r²SCAN+rVV10": 351, "PBE0-D4": 333, "range": "30 K, 9% of their mean size"}}, "parts_of_the_first_static_energy_kJ_per_mol": {"parting_the_rigid_molecules_in_rev-vdW-DF2": 97.8, "their_relaxing_in_the_gas_in_rev-vdW-DF2": -6.4, "the_D4_term_of_r²SCAN-D4": 41.7, "the_D4_term_of_PBE0-D4": 74.4}, "in_rev-vdW-DF2": {"mean_bonds_Å": {"relaxed_crystal": {"Ga–Cl": 2.167, "Ga–O": 1.962}, "gas": {"Ga–Cl": 2.157, "Ga–O": 2.029}}, "crystal": {"density_g_per_cm3": 1.72, "short_contacts_between_molecules_Å": {"Cl···Cl": 3.38, "Cl···H": 2.79, "H···H": 2.3, "Ga···C": 4.03}, "lowest_optical_modes_at_Γ_cm-1": "24 26 28 31 34 34 34 37 42 44 45 46", "space_group": "P2_1/c", "hall_symbol": "-P 2ybc", "cell_Å_and_degrees": [6.993, 11.059, 14.17, 90.0, 118.133, 90.0], "fractional_sites": "Ga 0.9490 0.4933 0.7620; Cl 0.7806 0.6589 0.7611; Cl 0.9870 0.4691 0.6207; Cl 0.2398 0.4654 0.9129; O 0.7569 0.3631 0.7605; C 0.4516 0.3345 0.5789; C 0.7609 0.2698 0.9189; C 0.6482 0.2778 0.6703; C 0.6671 0.3689 0.8363; H 0.3737 0.2677 0.5140; H 0.4977 0.4132 0.5466; H 0.3306 0.3629 0.6033; H 0.6859 0.2758 0.9717; H 0.9374 0.2803 0.9680; H 0.7261 0.1792 0.8824; H 0.6074 0.1976 0.7033; H 0.7739 0.2529 0.6481; H 0.7099 0.4593 0.8729; H 0.4894 0.3641 0.7886"}, "gas": {"Ga(C4H10O)Cl3": {"search": "The learned potential OrbMol-v2 relaxed 24 shaken starts, with any groups turned, and no other isomer tried. DFT relaxed the shape that it has in the crystal's start, and the potential's lowest. They ended within 0.3 kJ/mol.", "ligand_atoms_at_bonding_distance": "Ga has 3 Cl and 1 O", "dipole_D": 6.46, "symmetry_within_0.3_Å": {"symmetry_number": 1, "is_chiral": true}, "lowest_modes_cm-1": "31 55 71 78 97 115 122 142 152 188 197 238", "structure_Å": "Ga -0.128 -0.288 -0.567; Cl -1.152 -1.966 0.328; Cl 1.805 -0.689 -1.429; Cl -1.403 1.122 -1.583; O 0.377 0.811 1.062; C 1.783 -0.637 2.494; C -0.729 2.841 1.874; C 1.674 0.668 1.732; C -0.711 1.329 1.902; H 2.769 -0.685 2.981; H 1.692 -1.497 1.816; H 1.015 -0.724 3.276; H -1.558 3.206 2.500; H -0.881 3.202 0.848; H 0.203 3.270 2.270; H 1.789 1.547 2.384; H 2.415 0.730 0.925; H -1.634 0.904 1.484; H -0.575 0.921 2.916"}}}, "run_times": ["r²SCAN single point on a molecule, to choose its spin, in VASP (19 atoms): 78 s on 16 vCPUs (AMD EPYC).", "rev-vdW-DF2 relaxation of a crystal and its cell in VASP (76 atoms): 557 s on 16 vCPUs (AMD EPYC).", "rev-vdW-DF2 force constants of a crystal by finite differences in VASP, 2 runs (152 atoms): 5,550 to 6,303 s each on 16 vCPUs (AMD EPYC).", "phonons and free energies from the force constants, in Phonopy (76 atoms): 3 s on 4 vCPUs (Intel Xeon).", "single points on a crystal, up to r²SCAN+rVV10, in VASP (76 atoms): 418 s on 16 vCPUs (AMD EPYC).", "single points on a crystal, up to PBE0, in VASP (76 atoms): 5,870 s on 16 vCPUs (AMD EPYC).", "rev-vdW-DF2 single point on a molecule in its crystal's shape, in VASP (19 atoms): 76 s on 16 vCPUs (AMD EPYC).", "a search of a molecule's shapes, with the learned potential OrbMol-v2 (19 atoms): 35 s on 8 vCPUs (Intel Xeon).", "rev-vdW-DF2 relaxation of a molecule in VASP, 2 runs (19 atoms): 163 to 355 s each on 16 vCPUs (AMD EPYC, Intel Xeon).", "rev-vdW-DF2 force constants of a molecule by finite differences in VASP, 2 runs (19 atoms): 1,599 to 1,824 s each on 16 vCPUs (AMD EPYC).", "single points on a molecule, up to r²SCAN+rVV10, in VASP (19 atoms): 212 s on 16 vCPUs (AMD EPYC).", "single points on a molecule, up to PBE0, in VASP (19 atoms): 89 s on 16 vCPUs (AMD EPYC)."]}